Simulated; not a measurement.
{"material": "SrSnO₃/LaScO₃ on LaInO₃(001)", "family": "junctions of perovskite oxides", "design": {"substrate": "LaInO3", "face": "001", "first": "SrSnO3", "second": "LaScO3"}, "junction": "SrSnO₃/LaScO₃ on LaInO₃(001)", "structure": "perovskite", "substrate": "LaInO₃", "face": "(001)", "method": {"program": "dft", "version": "0.2.0 for most permittivities and relaxations of superlattices", "settings": "PAW at 520 eV. Each layer is relaxed in r²SCAN as a strained bulk crystal. Its band edges are those of a dielectric-dependent hybrid, which is PBE0 with its share of exact exchange set once to the inverse of the layer's electronic permittivity in r²SCAN. r²SCAN adds the shifts from a finer k-mesh and from spin–orbit coupling. The potentials at the atoms of an r²SCAN superlattice line up the two layers, whose middles are held while the interfaces relax, and the barriers are the mean of its two interfaces'."}, "check_against_measurements": {"summary": "The barrier for holes was compared with five measured junctions (Schafranek et al., 2011; Treske et al., 2015; Baniecki et al., 2017; Kim et al., 2019; Hoffmann et al., 2026), which are too few for a verdict. Two of the five are photoemission values that their authors think 0.3 and 0.4 eV too small, and two more junctions were left out since laboratories disagree. Its mean error was 0.58 eV in a value, more than the measured values' mean size of 0.34 eV, and 0.43 eV in a change between two junctions, which beats predicting no change (0.73 eV) only through one of the five. Two barriers calculated as 1.1 eV were measured as 0.16 and 0.30 eV, and one calculated as −0.54 eV as 0.15 eV. HSE06, which hadn't been chosen beforehand, did better on the same five, with 0.37 eV in a value and 0.16 eV in a change. The barrier for electrons did worse than predicting no change, with a mean error of 1.2 eV on six junctions, whose values were derived from valence offsets and gaps, or from tunnelling fits that their authors call underestimates (Kim et al., 2017 and 2019; Cho et al., 2021). Alloys and the gaps are unchecked.", "properties": {"barrier for holes": {"bar": "missed, with too few cases, an error in a change of 0.43 eV, against a bar of 0.35 and 0.73 for predicting no change, and an error in a value of 0.58 eV, against a bar of 0.17", "least_change_taken_as_resolved": "0.75 eV"}}, "failed": {"barrier for electrons": "an error in a change of 0.83 eV, against a bar of 0.13 and 0.27 for predicting no change"}}, "warnings": "An alloy is one small ordered cell, the interfaces are undoped, and the atoms don't vibrate. Whether a layer could be grown, or would relax its strain, separate or take another structure, is untested. Each bulk layer keeps a centre of inversion, so a ferroelectric is calculated unpolarised. The superlattice's free planes can polarise. In five junctions with a titanate, barring their moves in the plane changed the r²SCAN line-up by up to 0.05 eV. Relaxed in the DFT code's r²SCAN, eleven alloys' lattice constants lay from 0.1% below to 0.8% above the interpolated ones, so an alloy's strains can be out by that much. Two B cations in equal amounts are in rock-salt order, whose gap may be far from a random alloy's. The layers share an AO plane at one interface and a BO₂ plane at the other, and the barriers are the mean of the two. Those planes leave no charge even where the cations' valences differ, so any electron gas is left out.", "definitions": "The barrier for electrons is the second layer's conduction edge less the first's, and that for holes is the first's valence edge less the second's. Of the four methods, the last is the result, and the only one that the check against measurements speaks of. The substrate only sets the lattice in the plane. Strain is positive under tension, against a lattice that in an alloy is interpolated linearly between calculated ones.", "barriers_from_the_first_layer_into_the_second_eV": {"r²SCAN": {"electrons": 2.213, "holes": -0.247}, "HSE06": {"electrons": 2.779, "holes": -0.37}, "dielectric-dependent hybrid": {"electrons": 2.678, "holes": -0.553}, "that hybrid with spin–orbit coupling": {"electrons": 2.682, "holes": -0.568}}, "calculated_alignment": "staggered (type II)", "layers": [{"material": "SrSnO₃", "is_an_ordered_model_of_an_alloy": false, "strains_along_the_cell_vectors_in_the_plane_percent": [2.03, 2.03], "principal_strains_in_the_plane_percent": [2.03, 2.03], "strain_along_the_growth_percent": -1.48, "mean_bonds_A": {"Sn–O": 2.078}, "mean_B_O_B_angles_degrees": {"in the plane": 159.9, "across the plane": 155.3}, "electronic_permittivity_r2scan": 4.06, "share_of_exact_exchange": 0.246, "orbitals_of_the_edges_r2scan": {"valence": {"O 2p": 0.992, "Sr 4p": 0.005}, "conduction": {"O 2s": 0.223, "O 2p": 0.231, "Sn 5s": 0.447, "Sr 4s": 0.007, "Sr 5s": 0.091}}, "gap_eV": {"r²SCAN": 2.362, "HSE06": 3.249, "dielectric-dependent hybrid": 3.93, "that hybrid with spin–orbit coupling": 3.935}, "structure_before_relaxing_A": {"symbols": ["O", "O", "O", "O", "O", "O", "O", "O", "O", "O", "O", "O", "Sn", "Sn", "Sn", "Sn", "Sr", "Sr", "Sr", "Sr"], "cell": [[5.839, 0.0, 0.0], [0.0, 5.839, 0.0], [0.0, 0.0, 7.997134]], "positions": [[1.313775, 1.605725, -0.199917], [4.233275, 1.313775, 0.199917], [1.605725, 4.525225, -0.199917], [4.525225, 4.233275, 0.199917], [0.291966, 0.0, 1.999283], [2.627534, 2.9195, 1.999283], [1.313775, 1.605725, 4.198484], [4.233275, 1.313775, 3.79865], [1.605725, 4.525225, 4.198484], [4.525225, 4.233275, 3.79865], [-0.291966, 0.0, 5.99785], [3.211466, 2.9195, 5.99785], [0.0, 0.0, 0.0], [2.9195, 2.9195, 0.0], [0.0, 0.0, 3.998567], [2.9195, 2.9195, 3.998567], [2.9195, 0.0, 1.999283], [0.0, 2.9195, 1.999283], [2.9195, 0.0, 5.99785], [0.0, 2.9195, 5.99785]]}, "structure_after_relaxing_A": {"symbols": ["O", "O", "O", "O", "O", "O", "O", "O", "O", "O", "O", "O", "Sn", "Sn", "Sn", "Sn", "Sr", "Sr", "Sr", "Sr"], "cell": [[5.839, 0.0, 0.0], [0.0, 5.839, 0.0], [0.0, 0.0, 7.974003]], "positions": [[1.307789, 1.60917, 7.676494], [4.227289, 1.31033, 0.297509], [1.611711, 4.52867, 7.676494], [4.531211, 4.22983, 0.297509], [0.425934, 0.091807, 1.993501], [2.493566, 3.011307, 1.993501], [1.307789, 1.60917, 4.284511], [4.227289, 1.31033, 3.689492], [1.611711, 4.52867, 4.284511], [4.531211, 4.22983, 3.689492], [5.413066, -0.091807, 5.980503], [3.345434, 2.827693, 5.980503], [-0.0, 0.0, 0.0], [2.9195, 2.9195, 0.0], [0.0, 0.0, 3.987002], [2.9195, 2.9195, 3.987002], [2.951391, -0.149058, 1.993501], [-0.031891, 2.770442, 1.993501], [2.887609, 0.149058, 5.980503], [0.031891, 3.068558, 5.980503]]}}, {"material": "LaScO₃", "is_an_ordered_model_of_an_alloy": false, "strains_along_the_cell_vectors_in_the_plane_percent": [1.85, 1.85], "principal_strains_in_the_plane_percent": [1.85, 1.85], "strain_along_the_growth_percent": -1.52, "mean_bonds_A": {"Sc–O": 2.123}, "mean_B_O_B_angles_degrees": {"in the plane": 149.7, "across the plane": 145.3}, "electronic_permittivity_r2scan": 4.63, "share_of_exact_exchange": 0.216, "orbitals_of_the_edges_r2scan": {"valence": {"O 2p": 0.976, "La 5p": 0.006, "La 5d": 0.01}, "conduction": {"O 2p": 0.02, "Sc 3d": 0.629, "La 5d": 0.094, "La 4f": 0.256}}, "gap_eV": {"r²SCAN": 4.328, "HSE06": 5.658, "dielectric-dependent hybrid": 6.055, "that hybrid with spin–orbit coupling": 6.049}, "structure_before_relaxing_A": {"symbols": ["O", "O", "O", "O", "O", "O", "O", "O", "O", "O", "O", "O", "Sc", "Sc", "Sc", "Sc", "La", "La", "La", "La"], "cell": [[5.839, 0.0, 0.0], [0.0, 5.839, 0.0], [0.0, 0.0, 8.018373]], "positions": [[1.313775, 1.605725, -0.200476], [4.233275, 1.313775, 0.200476], [1.605725, 4.525225, -0.200476], [4.525225, 4.233275, 0.200476], [0.291925, 0.0, 2.004593], [2.627575, 2.9195, 2.004593], [1.313775, 1.605725, 4.209663], [4.233275, 1.313775, 3.80871], [1.605725, 4.525225, 4.209663], [4.525225, 4.233275, 3.80871], [-0.291925, 0.0, 6.01378], [3.211425, 2.9195, 6.01378], [0.0, 0.0, 0.0], [2.9195, 2.9195, 0.0], [0.0, 0.0, 4.009186], [2.9195, 2.9195, 4.009186], [2.9195, 0.0, 2.004593], [0.0, 2.9195, 2.004593], [2.9195, 0.0, 6.01378], [0.0, 2.9195, 6.01378]]}, "structure_after_relaxing_A": {"symbols": ["O", "O", "O", "O", "O", "O", "O", "O", "O", "O", "O", "O", "Sc", "Sc", "Sc", "Sc", "La", "La", "La", "La"], "cell": [[5.839, 0.0, 0.0], [0.0, 5.839, 0.0], [0.0, 0.0, 7.983397]], "positions": [[1.202129, 1.728747, 7.567553], [4.121629, 1.190753, 0.415844], [1.717371, 4.648247, 7.567553], [4.636871, 4.110253, 0.415844], [0.590585, 0.202235, 1.995849], [2.328915, 3.121735, 1.995849], [1.202129, 1.728747, 4.407543], [4.121629, 1.190753, 3.575854], [1.717371, 4.648247, 4.407543], [4.636871, 4.110253, 3.575854], [5.248415, -0.202235, 5.987548], [3.510085, 2.717265, 5.987548], [0.0, 0.0, -0.0], [2.9195, 2.9195, -0.0], [-0.0, -0.0, 3.991699], [2.9195, 2.9195, 3.991699], [2.965991, -0.24694, 1.995849], [-0.046491, 2.67256, 1.995849], [2.873009, 0.24694, 5.987548], [0.046491, 3.16644, 5.987548]]}}], "superlattice": {"thicknesses_A": {"LaScO₃": 22.0, "SrSnO₃": 25.9}, "atoms_held": [1, 3, 6, 8, 11, 14, 17, 20, 23, 26, 29, 31, 34, 36, 39, 42, 45, 48, 51, 53, 56, 59, 63, 66, 70, 73, 76, 79, 82, 85, 89, 92, 95, 98, 102, 105, 108, 111, 115, 118], "structure_before_relaxing_A": {"symbols": ["O", "O", "O", "O", "O", "O", "O", "O", "O", "O", "O", "O", "O", "O", "O", "O", "O", "O", "O", "O", "O", "O", "O", "O", "O", "O", "O", "O", "O", "O", "O", "O", "O", "Sc", "Sc", "Sc", "Sc", "Sc", "Sc", "Sc", "Sc", "Sc", "Sc", "Sc", "La", "La", "La", "La", "La", "La", "La", "La", "La", "La", "La", "O", "O", "O", "O", "O", "O", "O", "O", "O", "O", "O", "O", "O", "O", "O", "O", "O", "O", "O", "O", "O", "O", "O", "O", "O", "O", "O", "O", "O", "O", "O", "O", "O", "O", "O", "O", "O", "O", "O", "Sn", "Sn", "Sn", "Sn", "Sn", "Sn", "Sn", "Sn", "Sn", "Sn", "Sn", "Sn", "Sn", "Sr", "Sr", "Sr", "Sr", "Sr", "Sr", "Sr", "Sr", "Sr", "Sr", "Sr", "Sr", "Sr"], "cell": [[5.839, 0.0, 0.0], [0.0, 5.839, 0.0], [0.0, 0.0, 47.869851]], "positions": [[1.202129, 1.728747, 47.454007], [1.202129, 1.728747, 7.567553], [1.202129, 1.728747, 15.55095], [4.121629, 1.190753, 8.399241], [4.121629, 1.190753, 16.382638], [1.717371, 4.648247, 47.454007], [1.717371, 4.648247, 7.567553], [1.717371, 4.648247, 15.55095], [4.636871, 4.110253, 8.399241], [4.636871, 4.110253, 16.382638], [0.590585, 0.202235, 1.995849], [0.590585, 0.202235, 9.979246], [0.590585, 0.202235, 17.962643], [2.328915, 3.121735, 1.995849], [2.328915, 3.121735, 9.979246], [2.328915, 3.121735, 17.962643], [1.202129, 1.728747, 4.407543], [1.202129, 1.728747, 12.39094], [1.202129, 1.728747, 20.374337], [4.121629, 1.190753, 3.575854], [4.121629, 1.190753, 11.559251], [4.121629, 1.190753, 19.542648], [1.717371, 4.648247, 4.407543], [1.717371, 4.648247, 12.39094], [1.717371, 4.648247, 20.374337], [4.636871, 4.110253, 3.575854], [4.636871, 4.110253, 11.559251], [4.636871, 4.110253, 19.542648], [5.248415, 5.636765, 5.987548], [5.248415, 5.636765, 13.970945], [3.510085, 2.717265, 5.987548], [3.510085, 2.717265, 13.970945], [3.510085, 2.717265, 21.954342], [0.0, 0.0, -0.0], [0.0, 0.0, 7.983397], [0.0, 0.0, 15.966794], [2.9195, 2.9195, 7.983397], [2.9195, 2.9195, 15.966794], [0.0, 0.0, 3.991699], [0.0, 0.0, 11.975096], [0.0, 0.0, 19.958493], [2.9195, 2.9195, 3.991699], [2.9195, 2.9195, 11.975096], [2.9195, 2.9195, 19.958493], [2.965991, 5.59206, 1.995849], [2.965991, 5.59206, 9.979246], [2.965991, 5.59206, 17.962643], [5.792509, 2.67256, 1.995849], [5.792509, 2.67256, 9.979246], [5.792509, 2.67256, 17.962643], [2.873009, 0.24694, 5.987548], [2.873009, 0.24694, 13.970945], [0.046491, 3.16644, 5.987548], [0.046491, 3.16644, 13.970945], [0.046491, 3.16644, 21.954342], [1.307789, 1.60917, 23.650333], [1.307789, 1.60917, 31.624336], [1.307789, 1.60917, 39.598339], [4.227289, 1.31033, 24.245351], [4.227289, 1.31033, 32.219354], [4.227289, 1.31033, 40.193357], [4.227289, 1.31033, 0.297509], [1.611711, 4.52867, 23.650333], [1.611711, 4.52867, 31.624336], [1.611711, 4.52867, 39.598339], [4.531211, 4.22983, 24.245351], [4.531211, 4.22983, 32.219354], [4.531211, 4.22983, 40.193357], [4.531211, 4.22983, 0.297509], [0.425934, 0.091807, 25.941343], [0.425934, 0.091807, 33.915346], [0.425934, 0.091807, 41.889349], [2.493566, 3.011307, 25.941343], [2.493566, 3.011307, 33.915346], [2.493566, 3.011307, 41.889349], [1.307789, 1.60917, 28.232353], [1.307789, 1.60917, 36.206356], [1.307789, 1.60917, 44.180359], [4.227289, 1.31033, 27.637334], [4.227289, 1.31033, 35.611337], [4.227289, 1.31033, 43.58534], [1.611711, 4.52867, 28.232353], [1.611711, 4.52867, 36.206356], [1.611711, 4.52867, 44.180359], [4.531211, 4.22983, 27.637334], [4.531211, 4.22983, 35.611337], [4.531211, 4.22983, 43.58534], [5.413066, 5.747193, 21.954342], [5.413066, 5.747193, 29.928345], [5.413066, 5.747193, 37.902348], [5.413066, 5.747193, 45.876351], [3.345434, 2.827693, 29.928345], [3.345434, 2.827693, 37.902348], [3.345434, 2.827693, 45.876351], [0.0, 0.0, 23.947842], [0.0, 0.0, 31.921845], [0.0, 0.0, 39.895848], [2.9195, 2.9195, 23.947842], [2.9195, 2.9195, 31.921845], [2.9195, 2.9195, 39.895848], [2.9195, 2.9195, -0.0], [0.0, 0.0, 27.934844], [0.0, 0.0, 35.908847], [0.0, 0.0, 43.88285], [2.9195, 2.9195, 27.934844], [2.9195, 2.9195, 35.908847], [2.9195, 2.9195, 43.88285], [2.951391, 5.689942, 25.941343], [2.951391, 5.689942, 33.915346], [2.951391, 5.689942, 41.889349], [5.807109, 2.770442, 25.941343], [5.807109, 2.770442, 33.915346], [5.807109, 2.770442, 41.889349], [2.887609, 0.149058, 21.954342], [2.887609, 0.149058, 29.928345], [2.887609, 0.149058, 37.902348], [2.887609, 0.149058, 45.876351], [0.031891, 3.068558, 29.928345], [0.031891, 3.068558, 37.902348], [0.031891, 3.068558, 45.876351]]}, "structure_after_relaxing_A": {"symbols": ["O", "O", "O", "O", "O", "O", "O", "O", "O", "O", "O", "O", "O", "O", "O", "O", "O", "O", "O", "O", "O", "O", "O", "O", "O", "O", "O", "O", "O", "O", "O", "O", "O", "Sc", "Sc", "Sc", "Sc", "Sc", "Sc", "Sc", "Sc", "Sc", "Sc", "Sc", "La", "La", "La", "La", "La", "La", "La", "La", "La", "La", "La", "O", "O", "O", "O", "O", "O", "O", "O", "O", "O", "O", "O", "O", "O", "O", "O", "O", "O", "O", "O", "O", "O", "O", "O", "O", "O", "O", "O", "O", "O", "O", "O", "O", "O", "O", "O", "O", "O", "O", "Sn", "Sn", "Sn", "Sn", "Sn", "Sn", "Sn", "Sn", "Sn", "Sn", "Sn", "Sn", "Sn", "Sr", "Sr", "Sr", "Sr", "Sr", "Sr", "Sr", "Sr", "Sr", "Sr", "Sr", "Sr", "Sr"], "cell": [[5.839, 0.0, 0.0], [0.0, 5.839, 0.0], [0.0, 0.0, 47.869851]], "positions": [[1.245876, 1.724492, 47.604341], [1.202129, 1.728747, 7.567553], [1.199177, 1.730551, 15.54431], [4.121629, 1.190753, 8.399241], [4.115403, 1.188192, 16.380739], [1.718637, 4.618346, 47.615127], [1.717371, 4.648247, 7.567553], [1.715052, 4.650255, 15.549565], [4.636871, 4.110253, 8.399241], [4.633267, 4.115679, 16.393073], [0.548543, 0.196686, 2.00805], [0.590585, 0.202235, 9.979246], [0.583361, 0.208532, 17.958177], [2.370061, 3.086529, 2.001623], [2.328915, 3.121735, 9.979246], [2.338763, 3.109652, 17.952494], [1.199849, 1.739326, 4.399826], [1.202129, 1.728747, 12.39094], [1.145046, 1.761571, 20.315086], [4.116209, 1.19314, 3.583775], [4.121629, 1.190753, 11.559251], [4.119322, 1.209467, 19.547237], [1.730264, 4.658299, 4.385167], [1.717371, 4.648247, 12.39094], [1.634047, 4.580613, 20.306204], [4.646351, 4.103949, 3.591209], [4.636871, 4.110253, 11.559251], [4.609752, 4.120069, 19.597026], [5.248886, 5.637225, 5.989995], [5.248415, 5.636765, 13.970945], [3.510768, 2.718159, 5.98991], [3.510085, 2.717265, 13.970945], [3.437534, 2.80958, 21.988225], [0.047453, 0.000952, -0.027417], [0.0, 0.0, 7.983397], [-0.003821, 0.005345, 15.966652], [2.9195, 2.9195, 7.983397], [2.918213, 2.920424, 15.966469], [-0.009124, 0.001694, 3.992318], [0.0, 0.0, 11.975096], [0.011334, 0.0052, 19.946012], [2.932382, 2.928025, 4.008502], [2.9195, 2.9195, 11.975096], [2.881804, 2.909248, 19.944498], [2.937929, 5.631045, 1.988333], [2.965991, 5.59206, 9.979246], [2.962407, 5.596766, 17.972344], [5.783513, 2.675361, 1.991483], [5.792509, 2.67256, 9.979246], [5.78691, 2.682999, 17.980955], [2.873013, 0.247483, 5.98918], [2.873009, 0.24694, 13.970945], [0.048112, 3.16681, 5.988874], [0.046491, 3.16644, 13.970945], [0.04513, 3.161306, 21.871848], [1.250256, 1.662341, 23.591123], [1.307789, 1.60917, 31.624336], [1.308708, 1.607082, 39.592933], [4.198431, 1.287072, 24.303759], [4.227289, 1.31033, 32.219354], [4.228076, 1.308407, 40.188062], [4.158673, 1.300328, 0.425611], [1.592408, 4.511144, 23.59878], [1.611711, 4.52867, 31.624336], [1.61137, 4.528046, 39.591409], [4.549768, 4.203843, 24.292147], [4.531211, 4.22983, 32.219354], [4.533586, 4.228104, 40.186952], [4.542531, 4.174816, 0.426238], [0.450874, 0.1028, 25.93456], [0.425934, 0.091807, 33.915346], [0.430204, 0.09149, 41.890819], [2.476706, 3.013228, 25.938327], [2.493566, 3.011307, 33.915346], [2.489577, 3.014599, 41.882519], [1.31012, 1.60558, 28.237409], [1.307789, 1.60917, 36.206356], [1.317832, 1.61612, 44.177738], [4.23046, 1.306714, 27.639731], [4.227289, 1.31033, 35.611337], [4.226577, 1.313223, 43.566121], [1.614186, 4.526514, 28.231588], [1.611711, 4.52867, 36.206356], [1.629264, 4.530605, 44.180913], [4.531994, 4.229199, 27.636403], [4.531211, 4.22983, 35.611337], [4.536343, 4.221809, 43.564163], [5.377502, 5.674613, 21.990332], [5.415156, 5.744312, 29.926567], [5.413066, 5.747193, 37.902348], [5.426571, 5.740116, 45.857908], [3.34598, 2.82766, 29.926514], [3.345434, 2.827693, 37.902348], [3.381698, 2.813189, 45.879936], [-0.027124, 0.009331, 23.95242], [0.0, 0.0, 31.921845], [0.00157, -0.001293, 39.896812], [2.937114, 2.915219, 23.949212], [2.9195, 2.9195, 31.921845], [2.919586, 2.918882, 39.895517], [2.893981, 2.928748, -0.004888], [0.005172, -0.002737, 27.933736], [0.0, 0.0, 35.908847], [-0.002163, 0.001981, 43.884878], [2.91894, 2.913422, 27.93383], [2.9195, 2.9195, 35.908847], [2.93079, 2.921647, 43.876123], [2.958562, 5.669241, 25.966548], [2.951391, 5.689942, 33.915346], [2.952935, 5.687508, 41.886424], [5.806924, 2.760964, 25.955892], [5.807109, 2.770442, 33.915346], [5.809804, 2.766937, 41.883053], [2.872257, 0.184601, 21.903823], [2.889881, 0.14668, 29.93562], [2.887609, 0.149058, 37.902348], [2.904871, 0.168654, 45.846476], [0.032137, 3.067777, 29.934394], [0.031891, 3.068558, 37.902348], [0.04808, 3.093841, 45.842754]]}}, "run_times": ["r²SCAN relaxation of a strained layer in the DFT code, 4 runs (20 atoms): 37 to 91 s each on 16 vCPUs (AMD EPYC).", "r²SCAN bands and permittivity of a strained layer in the DFT code, 2 runs (20 atoms): 95 to 98 s each on 16 vCPUs (AMD EPYC, Intel Xeon).", "r²SCAN, HSE06, dielectric-dependent hybrid and spin–orbit levels of a strained layer in the DFT code, 2 runs (20 atoms): 152 to 161 s each on 16 vCPUs (AMD EPYC).", "r²SCAN relaxation of the superlattice (120 atoms): 165 s on 16 vCPUs (AMD EPYC)."]}